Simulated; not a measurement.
{"formula": "Ba2SrSi6O12N2", "space_group": "P-3", "property": "electric field gradients and quadrupole couplings", "method": {"name": "r²SCAN", "program": "dft", "known_error": "In our tests on 74 crystals, 83 quadrupole couplings of various elements lay typically 10% from the measured ones, and within 25% four times in five, though small ones can be far off."}, "notes": ["The gradients are for atoms at rest. Vzz is the tensor's principal value of largest size. A coupling is the size of eQVzz/h, for the isotope's tabulated quadrupole moment Q (Stone, IAEA, INDC(NDS)-0833, 2021). A site's number counts its element's sites in the structure's order.", "The remaining notes are on the crystal's structure and ground state.", "The gap in r²SCAN is typically 20 to 30% too narrow, by our tests."], "values": {"sites": {"Ba": {"Vzz_1e21_V_per_m2": 4.61, "asymmetry": 0.0, "isotope": "137Ba", "quadrupole_coupling_size_MHz": 26.3, "highest_NQR_line_MHz": 13.1}, "Sr": {"Vzz_1e21_V_per_m2": 10.6, "asymmetry": 0.0, "isotope": "87Sr", "quadrupole_coupling_size_MHz": 78.1, "highest_NQR_line_MHz": 13.0}, "Si": {"Vzz_1e21_V_per_m2": -3.63, "asymmetry": 0.59}, "O1": {"Vzz_1e21_V_per_m2": 7.47, "asymmetry": 0.34, "isotope": "17O", "quadrupole_coupling_size_MHz": 4.63, "highest_NQR_line_MHz": 1.36}, "O2": {"Vzz_1e21_V_per_m2": 3.86, "asymmetry": 0.14, "isotope": "17O", "quadrupole_coupling_size_MHz": 2.39, "highest_NQR_line_MHz": 0.714}, "N": {"Vzz_1e21_V_per_m2": -3.14, "asymmetry": 0.0, "Vzz_axis": "along c", "isotope": "14N", "quadrupole_coupling_size_MHz": 1.55, "highest_NQR_line_MHz": 1.17}}}, "structure": {"cell": {"a": 7.452, "c": 6.468}, "sites": [["Ba", "2d", "1/3", "2/3", 0.1065], ["Sr", "1a", 0, 0, 0], ["Si", "6g", 0.172, 0.4029, 0.6171], ["O", "6g", 0.0203, 0.324, 0.412], ["O", "6g", 0.0579, 0.3436, 0.8343], ["N", "2d", "1/3", "2/3", 0.5844]], "relaxed_in": "r²SCAN", "starting_structure": "a calculated one from the Open Quantum Materials Database"}, "ground_state": {"method": "r²SCAN", "program": "dft", "energy_above_hull_meV_per_atom": 0, "magnetic_order": "none"}, "notes_on_the_results": {"notes": ["By Löwdin's projections, N's p orbital along the axis of Vzz holds 1.66 electrons, and the two across it 1.49 each on average. These counts move charge from anions to cations, so they compare only between sites with like neighbours, and to about 0.03 electron. In our tests an imbalance of under 0.2 electron followed the gradient poorly."]}, "run_times": {"this_property": ["r²SCAN single point with electric field gradients (23 atoms, 150 k-points): 7 s on 16 vCPUs (AMD EPYC).", "r²SCAN single point (23 atoms, 150 k-points): 8 s on 16 vCPUs (AMD EPYC).", "Together these used 4.0 vCPU-minutes."]}}